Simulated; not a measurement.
{"material": "amorphous SiO₂/largely crystalline HfO₂ with an oxide layer of 50% Mo and 50% Y", "family": "dipole layers between amorphous silica and largely crystalline hafnia", "design": {"dopant": "Y", "codopant": "Mo", "share": 50}, "added_cations_1e14_per_cm2": {"Mo": 3.63, "Y": 3.63}, "method": "Learned potentials made this structure. NEP89 quenched the two films, and PET-MAD relaxed them, and then, with every mass set to 25 u, melted the middle of the stack at 5000 K, held it at 3200 K for 4.5 ps, cooled it to 1400 K in 9 ps and then to 100 K, and relaxed it. r²SCAN at 500 eV (PAW, Γ point, dipole correction) then relaxed it for up to 12 steps, towards 0.12 eV/Å. Atoms tagged 0 stayed where the potentials put them, and those tagged 2 moved as one body. The undoped stacks' and crystalline oxides' values were calculated beforehand in the DFT code, with the same PAW files. A threshold shift is the vacuum step of a blank, which is the same stack with a layer of HfO₂, less this stack's.", "check_against_measurements": "This method missed its check: for six elements, differences between mean shifts were 0.32 V off, where 0.25 was allowed and predicting no change gives 0.44. That supports a large change's direction, and not its size. The other quantities are unchecked. No measured shift was compared for Mo. Measured with Y alone, in other stacks: −0.14 V for 0.1 nm of its oxide, and −0.22 V for 0.7 nm (Zheng et al., IEEE Transactions on Electron Devices, 2022).", "limits": "There is no silicon channel, gate metal or fixed charge, and the layer was put at the interface by hand. The potentials have no explicit long-range electrostatics. PET-MAD's energies favour large dipoles more than r²SCAN's do, so it probably exaggerates differences between layers. The slab's free faces can set its gap. The melt's height is fixed by an assumed volume for each oxide, which the added thickness mostly repeats.", "note": "This is one small glass. Its step scatters from glass to glass by 0.6 to 1.2 V, depending on the layer, so only the mean of many is a prediction. A state's shares are as the DFT code divides it among the atoms, and another division would give other shares.", "zero_of_the_shifts": "The blank only adds HfO₂ to HfO₂, which should shift nothing, yet its vacuum step lies 0.26 ± 0.05 V from that of the stack with no layer, for an unknown cause. So the zero of these shifts is unsure by about that much, and those from the blank were mostly more negative than the measured ones. This layer's mean shift is negative from the blank and positive from the stack with no layer, so the calculation doesn't show which way it moves a threshold.", "threshold_shift_of_all_cells_V": {"mean": -0.226, "standard_error": 0.074, "cells": 128, "mean_from_the_stack_with_no_layer": 0.039}, "r2SCAN": {"vacuum_step_hafnia_less_silica_eV": -1.855, "slab_gap_eV": 2.426, "highest_filled_state_shares": {"Si": 0.03, "O": 0.95, "Hf": 0.0, "Y": 0.01, "Mo": 0.0}, "lowest_empty_state_shares": {"Si": 0.0, "O": 0.37, "Hf": 0.02, "Y": 0.02, "Mo": 0.59}, "threshold_shift_V": 0.076, "largest_force_left_eV_per_angstrom": 0.101, "dopants": {"Mo": {"effective_coordination_number": 4.49, "oxygen_bond_angstrom": 1.814, "share_of_its_oxygens_on_Si": 0.22, "share_of_its_oxygens_on_Hf": 0.33}, "Y": {"effective_coordination_number": 5.87, "oxygen_bond_angstrom": 2.272, "share_of_its_oxygens_on_Si": 0.18, "share_of_its_oxygens_on_Hf": 0.5}}, "Si_O_Si_bridges": 44, "oxygens_on_one_Si": 8, "O_O_bonds": 0}, "structure_from_the_learned_potentials": {"cell_angstrom": [10.5, 10.5, 30.0], "elements": "Si O O Si O O O O O O O O O O Si O O O O Si O Si O Si O O O Si O O Si O Si Si O O O O O Si O O Si Si Si Si Si O O O O O O Si Si O O O Si Si Si Si O O O O O O Si Si O O O O O Hf O O Hf Hf O O O Hf Hf O Hf O Hf O O Hf O O O O O O O O O O Hf Hf O Hf O Hf Hf Hf O O Hf O O O O O O O O Hf O O O O O O Hf O O Hf O Hf Hf O Hf O Hf Hf Hf O O O O O O O O Y O Y O Mo O O Y Y O O O Mo O O Mo O O O Mo O", "tags": "01100000110010110111111101010010011001101110101111100110110000110000011012222112121222122211122222122121112111112111221112112121122211112221212211111111111111111111111111", "positions_angstrom": [[5.218, 5.362, 8.001], [1.101, 0.729, 14.972], [8.214, 3.831, 9.349], [4.324, 3.213, 6.112], [1.137, 1.319, 5.928], [6.629, 0.207, 6.131], [0.399, 10.289, 8.082], [4.559, 6.758, 7.442], [1.614, 2.775, 10.502], [2.524, 10.21, 12.13], [2.836, 3.386, 5.471], [2.194, 7.564, 6.658], [8.862, 6.32, 9.9], [7.838, 1.337, 8.248], [0.894, 3.136, 9.131], [0.316, 4.609, 9.534], [4.456, 1.588, 6.241], [8.99, 8.911, 9.739], [4.883, 6.583, 11.834], [9.257, 0.931, 11.977], [5.314, 5.294, 9.609], [4.264, 9.985, 9.45], [3.684, 0.836, 10.21], [5.632, 2.729, 13.065], [0.028, 6.51, 5.51], [8.406, 10.212, 12.528], [10.154, 7.907, 7.663], [9.763, 8.049, 13.415], [5.563, 3.87, 5.236], [4.366, 4.037, 7.535], [1.082, 9.675, 11.567], [4.326, 9.26, 6.29], [7.028, 4.199, 5.938], [9.3, 5.023, 9.114], [8.906, 7.53, 12.172], [3.38, 8.829, 8.654], [7.637, 2.713, 6.146], [4.802, 9.138, 10.701], [4.947, 1.197, 12.634], [1.472, 2.885, 6.207], [3.199, 4.723, 11.145], [6.837, 7.748, 10.655], [5.584, 8.057, 11.637], [0.607, 7.782, 6.34], [2.176, 3.63, 11.756], [0.201, 0.11, 6.461], [8.414, 7.671, 10.639], [5.518, 3.887, 11.922], [0.142, 0.453, 11.282], [10.347, 3.657, 14.884], [5.853, 8.741, 13.042], [1.792, 2.91, 7.798], [9.182, 0.542, 6.15], [4.762, 5.13, 11.134], [8.593, 2.248, 9.343], [9.522, 5.233, 7.56], [4.961, 3.438, 14.454], [0.992, 8.815, 10.156], [10.381, 8.952, 8.896], [7.81, 1.194, 6.646], [5.103, 0.162, 6.683], [3.623, 8.076, 7.229], [10.129, 2.184, 8.855], [8.418, 1.748, 10.858], [5.194, 0.178, 8.29], [0.514, 9.245, 5.626], [6.644, 5.122, 7.233], [0.252, 3.848, 5.734], [9.777, 5.136, 5.972], [3.482, 0.991, 11.828], [1.232, 4.384, 12.839], [8.309, 4.967, 5.25], [0.161, 9.888, 21.062], [5.456, 8.495, 22.939], [5.458, 5.776, 22.754], [1.96, 7.03, 24.336], [1.959, 5.777, 22.754], [5.516, 9.986, 19.068], [9.018, 5.996, 20.611], [5.454, 1.775, 24.328], [7.193, 9.892, 21.022], [3.705, 0.482, 24.692], [3.771, 9.862, 21.068], [7.206, 9.613, 23.225], [0.207, 4.368, 23.242], [1.954, 3.25, 22.946], [3.743, 8.598, 19.457], [7.203, 2.922, 24.762], [8.953, 1.775, 24.33], [8.956, 3.253, 22.949], [0.292, 9.201, 17.272], [3.68, 3.372, 19.392], [7.231, 4.61, 21.07], [7.205, 8.177, 24.758], [1.95, 0.526, 22.741], [8.96, 5.781, 22.761], [8.953, 0.528, 22.742], [1.958, 8.497, 22.938], [0.333, 7.189, 20.798], [0.204, 2.922, 24.764], [5.455, 0.524, 22.74], [8.724, 2.131, 18.956], [3.706, 4.365, 23.235], [1.912, 0.851, 20.668], [0.231, 4.668, 21.022], [5.471, 6.022, 20.647], [3.708, 8.178, 24.757], [1.944, 5.977, 20.645], [7.24, 3.468, 19.305], [8.957, 9.434, 16.553], [3.669, 7.127, 20.891], [3.635, 4.584, 21.084], [5.457, 7.029, 24.337], [2.132, 2.03, 18.891], [7.222, 7.098, 20.823], [3.746, 1.925, 20.855], [7.203, 0.48, 24.697], [3.71, 5.734, 24.709], [3.777, 9.525, 17.376], [5.404, 7.448, 19.102], [5.404, 4.552, 19.222], [3.707, 9.613, 23.221], [9.041, 7.448, 19.123], [0.679, 5.462, 16.409], [7.207, 5.734, 24.715], [2.578, 5.588, 14.805], [8.957, 8.5, 22.947], [8.979, 9.959, 19.038], [8.897, 0.826, 20.547], [5.457, 3.249, 22.943], [0.214, 5.734, 24.718], [1.953, 1.775, 24.329], [8.812, 4.717, 19.045], [5.468, 0.782, 20.68], [7.264, 8.531, 19.327], [8.792, 0.762, 15.612], [0.208, 9.615, 23.223], [0.202, 0.48, 24.698], [8.959, 7.032, 24.343], [0.192, 8.668, 19.382], [7.206, 4.367, 23.24], [5.082, 5.892, 16.104], [3.704, 2.923, 24.758], [0.211, 8.178, 24.757], [0.216, 2.115, 16.918], [6.193, 0.292, 16.135], [7.398, 8.645, 17.315], [2.128, 7.386, 18.818], [6.625, 3.65, 16.972], [6.772, 10.491, 13.807], [0.542, 8.849, 12.858], [1.764, 0.483, 17.209], [3.763, 1.41, 16.542], [4.977, 0.448, 17.357], [10.452, 6.627, 14.005], [9.77, 1.798, 13.281], [2.623, 5.952, 17.152], [0.107, 3.325, 18.961], [0.181, 1.882, 20.663], [1.952, 9.935, 19.226], [9.012, 8.615, 14.73], [5.181, 4.177, 16.134], [5.273, 1.904, 18.695], [2.097, 4.732, 18.981], [0.877, 5.205, 14.584], [7.069, 1.981, 20.776], [7.025, 2.174, 13.536], [2.89, 2.369, 12.486], [10.232, 1.799, 15.103], [3.723, 3.904, 17.17]]}, "structure_after_r2SCAN": {"cell_angstrom": [10.5, 10.5, 30.0], "elements": "Si O O Si O O O O O O O O O O Si O O O O Si O Si O Si O O O Si O O Si O Si Si O O O O O Si O O Si Si Si Si Si O O O O O O Si Si O O O Si Si Si Si O O O O O O Si Si O O O O O Hf O O Hf Hf O O O Hf Hf O Hf O Hf O O Hf O O O O O O O O O O Hf Hf O Hf O Hf Hf Hf O O Hf O O O O O O O O Hf O O O O O O Hf O O Hf O Hf Hf O Hf O Hf Hf Hf O O O O O O O O Y O Y O Mo O O Y Y O O O Mo O O Mo O O O Mo O", "tags": "01100000110010110111111101010010011001101110101111100110110000110000011012222112121222122211122222122121112111112111221112112121122211112221212211111111111111111111111111", "positions_angstrom": [[5.218, 5.362, 8.001], [1.034, 0.433, 14.74], [8.222, 3.824, 9.371], [4.324, 3.213, 6.112], [1.137, 1.319, 5.928], [6.629, 0.207, 6.131], [0.399, 10.289, 8.082], [4.559, 6.758, 7.442], [1.642, 2.696, 10.45], [2.556, 10.062, 12.116], [2.836, 3.386, 5.471], [2.194, 7.564, 6.658], [8.87, 6.332, 9.818], [7.838, 1.337, 8.248], [0.895, 3.117, 9.116], [0.323, 4.582, 9.55], [4.456, 1.588, 6.241], [8.987, 8.928, 9.735], [4.879, 6.516, 11.81], [9.296, 0.807, 11.86], [5.284, 5.266, 9.601], [4.27, 9.964, 9.434], [3.628, 0.778, 10.185], [5.688, 2.6, 12.917], [0.028, 6.51, 5.51], [8.446, 10.079, 12.38], [10.154, 7.907, 7.663], [9.766, 7.882, 13.33], [5.563, 3.87, 5.236], [4.366, 4.037, 7.535], [1.116, 9.537, 11.532], [4.326, 9.26, 6.29], [7.028, 4.199, 5.938], [9.315, 5.005, 9.107], [8.879, 7.415, 12.097], [3.38, 8.829, 8.654], [7.637, 2.713, 6.146], [4.82, 9.113, 10.682], [4.959, 1.106, 12.519], [1.472, 2.885, 6.207], [3.212, 4.616, 11.227], [6.819, 7.696, 10.583], [5.58, 7.987, 11.587], [0.607, 7.782, 6.34], [2.163, 3.501, 11.739], [0.201, 0.11, 6.461], [8.398, 7.654, 10.577], [5.575, 3.8, 11.824], [0.212, 0.343, 11.229], [10.336, 3.435, 14.85], [5.871, 8.641, 12.998], [1.792, 2.91, 7.798], [9.182, 0.542, 6.15], [4.763, 5.057, 11.122], [8.602, 2.247, 9.318], [9.522, 5.233, 7.56], [4.97, 3.268, 14.295], [1.005, 8.706, 10.112], [10.381, 8.952, 8.896], [7.81, 1.194, 6.646], [5.103, 0.162, 6.683], [3.623, 8.076, 7.229], [10.127, 2.185, 8.816], [8.453, 1.676, 10.803], [5.194, 0.178, 8.29], [0.514, 9.245, 5.626], [6.644, 5.122, 7.233], [0.252, 3.848, 5.734], [9.777, 5.136, 5.972], [3.461, 0.88, 11.804], [1.109, 4.208, 12.74], [8.309, 4.967, 5.25], [0.109, 9.501, 20.75], [5.436, 8.104, 22.637], [5.437, 5.384, 22.452], [1.94, 6.639, 24.034], [1.938, 5.385, 22.452], [5.491, 9.599, 18.791], [9.002, 5.629, 20.324], [5.434, 1.384, 24.026], [7.184, 9.508, 20.728], [3.684, 0.09, 24.39], [3.752, 9.485, 20.78], [7.185, 9.221, 22.922], [0.186, 3.976, 22.94], [1.934, 2.859, 22.644], [3.716, 8.231, 19.18], [7.183, 2.531, 24.46], [8.933, 1.384, 24.028], [8.936, 2.862, 22.647], [0.257, 8.865, 17.011], [3.664, 2.984, 19.116], [7.218, 4.224, 20.771], [7.185, 7.785, 24.456], [1.93, 0.135, 22.439], [8.94, 5.39, 22.458], [8.933, 0.137, 22.439], [1.938, 8.106, 22.636], [0.321, 6.805, 20.516], [0.184, 2.53, 24.461], [5.434, 0.133, 22.438], [8.723, 1.771, 18.664], [3.686, 3.974, 22.932], [1.903, 0.477, 20.372], [0.217, 4.283, 20.732], [5.44, 5.633, 20.354], [3.688, 7.787, 24.455], [1.927, 5.6, 20.36], [7.259, 3.116, 18.996], [8.879, 9.24, 16.444], [3.645, 6.752, 20.611], [3.628, 4.203, 20.799], [5.437, 6.637, 24.035], [2.149, 1.643, 18.613], [7.186, 6.703, 20.533], [3.742, 1.548, 20.588], [7.183, 0.089, 24.395], [3.689, 5.342, 24.407], [3.752, 9.142, 17.114], [5.36, 7.054, 18.814], [5.383, 4.168, 18.925], [3.687, 9.222, 22.918], [9.019, 7.099, 18.875], [0.656, 5.28, 16.304], [7.187, 5.342, 24.412], [2.529, 5.29, 14.658], [8.937, 8.108, 22.644], [8.927, 9.618, 18.698], [8.877, 0.451, 20.246], [5.436, 2.858, 22.641], [0.194, 5.343, 24.416], [1.933, 1.384, 24.027], [8.816, 4.366, 18.754], [5.455, 0.402, 20.395], [7.214, 8.133, 19.04], [8.744, 0.566, 15.423], [0.188, 9.224, 22.92], [0.181, 0.089, 24.396], [8.939, 6.64, 24.041], [0.189, 8.278, 19.087], [7.186, 3.976, 22.938], [5.046, 5.616, 16.015], [3.684, 2.531, 24.456], [0.191, 7.786, 24.454], [0.242, 1.746, 16.754], [6.259, -0.08, 15.976], [7.373, 8.23, 17.056], [2.091, 7.027, 18.56], [6.693, 3.348, 16.768], [6.848, 10.367, 13.697], [0.559, 8.677, 12.79], [1.763, 0.084, 16.901], [3.755, 1.005, 16.196], [4.941, 0.08, 17.089], [10.397, 6.448, 13.921], [9.765, 1.704, 13.153], [2.671, 5.622, 16.916], [0.12, 2.967, 18.697], [0.169, 1.495, 20.367], [1.935, 9.561, 18.947], [8.982, 8.488, 14.594], [5.219, 3.903, 15.986], [5.219, 1.508, 18.391], [2.11, 4.356, 18.708], [0.798, 4.999, 14.485], [7.046, 1.598, 20.454], [7.072, 2.05, 13.41], [2.83, 2.224, 12.49], [10.212, 1.556, 14.945], [3.725, 3.508, 16.903]]}, "run_times": ["melt and quench of 2 cells with the learned potential PET-MAD, 64 runs (170 atoms): 2,051 to 5,493 s each on 4 vCPUs (AMD EPYC, Intel Xeon).", "r²SCAN relaxation, 128 runs (170 atoms): 131 to 1,350 s each on 16 vCPUs (AMD EPYC, Intel Xeon).", "HSE06 single point, 4 runs (170 atoms): 487 to 845 s each on 16 vCPUs (AMD EPYC, Intel Xeon)."]}